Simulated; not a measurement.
{"formula": "Co8Ge", "space_group": "I4/mmm", "property": "optical response and colour of a metal", "method": {"name": "r²SCAN", "program": "dft", "known_error": "In our tests on 21 metals, its reflectance near 633 nm missed the measured one by 4 percentage points in the median, but by 19 to 28 in copper, TiN and AuAl₂, and in an earlier test by 38 in VN."}, "notes": ["The spectrum is that of independent particles, without local fields or spin–orbit coupling. The free electrons' damping isn't calculated, but taken as 0.1 eV. The transitions between bands are smeared by 0.1 eV, and their lifetimes, which would smooth peaks and dips, are left out.", "A reflectance is a flat surface's at normal incidence, and the colour is that of its mirror reflection in daylight. They and ε are means over polarisations. The film is free-standing and has that mean ε, and the sunlight is AM1.5G. The sphere is far smaller than the wavelength, and a value for a range is a mean over photon energy.", "These are the figures of the magnetic order that is given, and can change much with that order. The plasma energy and colour can be far off if the moments are false.", "The lowest plasmon is taken as the first energy at which ε₁ rises through zero with an ε₂ under 2, or under 5 if that zero is sharp. The strongest peak of energy loss can lie far higher. Over 8 eV ε₁ often grazes zero, so the plasmon can be many eV wide, and another zero could have counted. Its energy hasn't been tested against measurement.", "The remaining notes are on the crystal's structure and ground state.", "r²SCAN puts the magnetic metals Cr, Fe and Co too low in energy beside many of their compounds, so one that has been made can seem unstable, most of all where that element is among its competing phases.", "r²SCAN can give a metal moments that are too large, or that the real one lacks, and can choose the wrong order."], "values": {"unscreened_plasma_energy_of_free_electrons_eV": 5.21, "least_unscreened_plasma_energy_over_polarisations_eV": 4.9, "polarisation_of_plasmon_and_onset": "along c", "lowest_plasmon_eV": 14.6, "interband_onset_eV": null, "reflectance_percent": {"450 nm": 59, "550 nm": 66, "633 nm": 68, "650 nm": 68}, "permittivity_at_633_nm": {"ε1": -13, "ε2": 24}, "interband_ε2": {"0.5 eV": 107, "0.75 eV": 59, "1 eV": 49, "1.25 eV": 36, "1.5 eV": 29, "2 eV": 23, "3 eV": 13, "5 eV": 5.2}, "plasmonic_quality_−ε1/ε2_at_633_nm": 0.53, "colour_CIELAB": {"L*": 85, "a*": 0, "b*": 5, "C*": 5}, "sunlight_absorbed_by_an_opaque_piece_percent": 30, "daylight_through_a_10_nm_film_percent": 20, "width_of_hyperbolic_range_eV": 0.0, "absorption_of_a_small_sphere_in_water_um2_per_um3": {"400 to 700 nm": 15, "700 to 1350 nm": 3.6}, "mean_interband_ε2_from_800_to_2500_nm": 51}, "structure": {"cell": {"a": 7.517, "c": 3.553}, "sites": [["Co", "8h", 0.3284, 0.3284, 0], ["Co", "8i", 0.3391, 0, 0], ["Ge", "2a", 0, 0, 0]], "relaxed_in": "r²SCAN", "starting_structure": "a calculated one from the Alexandria database"}, "ground_state": {"method": "r²SCAN", "program": "dft", "energy_above_hull_meV_per_atom": 48, "magnetic_order": "ferromagnetic"}, "notes_on_the_results": {"notes": ["The free electrons' plasma energy is 5.21 eV (4.9 across c and 5.8 along c). The plasmon is given for light polarised along c, where the crystal conducts best. That polarisation's ε₁ first rises through zero at 5.76 eV, but with an ε₂ of 5.3 that is too damped to count as a plasmon. The lowest zero that is sharp, or has little loss, is the plasmon at 14.60 eV.", "Up to 8 eV, the mean ε₂ of the transitions between bands has a local peak of 7.0 at 6.4 eV. For light polarised along c, the ε₂ of the transitions between bands is already over 1 at 0.3 eV, the lowest energy that is looked at, so no onset is given. A clear window, in which it stays under 1 just above the plasmon, is looked for only where the plasmon lies under 5 eV.", "The absorption of a small sphere of it in water has no strong, clear peak between 0.5 and 5 eV, but rises to 96 μm² per μm³ by 5 eV. The sphere's plasmon needs ε₁ near −3.5 and a small ε₂.", "From 5.77 eV to 5.91 eV, ε₁ is negative for one polarisation and positive for another. But to count as hyperbolic it has to be larger in size than ε₂ in both, and no such range is 0.05 eV wide. Within that stretch it comes nearest at 5.81 eV, where ε is −0.19 + 5.2i across c and 0.17 + 5.4i along c."]}, "run_times": {"this_property": ["r²SCAN single point with independent-particle optics (9 atoms, 1,029 k-points, 74 empty bands, spin-polarised): 23 min on 16 vCPUs (AMD EPYC)."]}}